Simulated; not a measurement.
{"formula": "BaRh2As2", "space_group": "C2/c", "property": "optical response and colour of a metal", "method": {"name": "r²SCAN", "program": "dft", "known_error": "In our tests on 21 metals, its reflectance near 633 nm missed the measured one by 4 percentage points in the median, but by 19 to 28 in copper, TiN and AuAl₂, and in an earlier test by 38 in VN."}, "notes": ["The spectrum is that of independent particles, without local fields or spin–orbit coupling. The free electrons' damping isn't calculated, but taken as 0.1 eV. The transitions between bands are smeared by 0.1 eV, and their lifetimes, which would smooth peaks and dips, are left out.", "A reflectance is a flat surface's at normal incidence, and the colour is that of its mirror reflection in daylight. They and ε are means over polarisations. The film is free-standing and has that mean ε, and the sunlight is AM1.5G. The sphere is far smaller than the wavelength, and a value for a range is a mean over photon energy.", "The lowest plasmon is taken as the first energy at which ε₁ rises through zero with an ε₂ under 2, or under 5 if that zero is sharp. The strongest peak of energy loss can lie far higher. Over 8 eV ε₁ often grazes zero, so the plasmon can be many eV wide, and another zero could have counted. Its energy hasn't been tested against measurement."], "caution": "The crystal's structure or ground state is in some doubt; see the notes after the results.", "structure": {"cell": {"a": 11.104, "b": 6.982, "c": 7.773, "beta": 132.79}, "sites": [["Ba", "4e", 0, 0.1142, 0.25], ["Rh", "8f", 0.1119, 0.394, 0.7126], ["As", "8f", 0.1835, 0.3548, 0.0892]], "relaxed_in": "r²SCAN", "starting_structure": "a calculated one from the Alexandria database"}, "values": {"unscreened_plasma_energy_of_free_electrons_eV": 2.48, "least_unscreened_plasma_energy_over_polarisations_eV": 2.18, "polarisation_of_plasmon_and_onset": "in the direction in which the crystal conducts best", "lowest_plasmon_eV": 12.71, "interband_onset_eV": null, "reflectance_percent": {"450 nm": 42, "550 nm": 46, "633 nm": 48, "650 nm": 48}, "permittivity_at_633_nm": {"ε1": 0.28, "ε2": 14}, "interband_ε2": {"0.5 eV": 34, "0.75 eV": 30, "1 eV": 29, "1.25 eV": 27, "1.5 eV": 19, "2 eV": 13, "3 eV": 9.1, "5 eV": 6.4}, "colour_CIELAB": {"L*": 73, "a*": 1, "b*": 5, "C*": 5}, "sunlight_absorbed_by_an_opaque_piece_percent": 49, "daylight_through_a_10_nm_film_percent": 35, "width_of_hyperbolic_range_eV": 0.0, "absorption_of_a_small_sphere_in_water_um2_per_um3": {"400 to 700 nm": 21, "700 to 1350 nm": 6.5}, "mean_interband_ε2_from_800_to_2500_nm": 28}, "ground_state": {"method": "r²SCAN", "program": "dft", "energy_above_hull_meV_per_atom": 42, "magnetic_order": "none"}, "notes_on_the_results": {"notes": ["The free electrons' plasma energy is 2.48 eV (2.8 along b, 2.5 at 22° from a and 2.2 at 64° from c). The plasmon is given for light polarised in the direction in which the crystal conducts best. That polarisation's ε₁ first rises through zero at 0.74 eV, but with an ε₂ of 38 that is too damped to count as a plasmon. The lowest zero that is sharp, or has little loss, is the plasmon at 12.71 eV.", "For light polarised in the direction in which the crystal conducts best, the ε₂ of the transitions between bands is already over 1 at 0.3 eV, the lowest energy that is looked at, so no onset is given. A clear window, in which it stays under 1 just above the plasmon, is looked for only where the plasmon lies under 5 eV.", "At 633 nm, by axis, ε is −3.2 + 13i along b, 0.34 + 15i at 8° from c and 3.7 + 13i nearly perpendicular to the bc plane. Depending on the polarisation, the reflectance runs from 43 to 52%, a contrast of 9 points.", "The absorption of a small sphere of it in water has no strong, clear peak between 0.5 and 5 eV, but rises to 54 μm² per μm³ by 5 eV. The sphere's plasmon needs ε₁ near −3.5 and a small ε₂.", "From 1.05 eV to 3.34 eV, ε₁ is negative for one polarisation and positive for another, and that is the widest of several such stretches. But to count as hyperbolic it has to be larger in size than ε₂ in both, and no such range is 0.05 eV wide. Within that stretch it comes nearest at 2.00 eV, where ε is −3.2 + 12i along b and 4.1 + 13i nearly perpendicular to the bc plane.", "The remaining notes are on the crystal's structure and ground state.", "The crystal lies 42 meV per atom above another structure of this formula, one from the Materials Project in space group I4/mmm."]}, "run_times": {"this_property": ["r²SCAN single point with independent-particle optics (10 atoms, 294 k-points, 168 bands, k·p interpolation between the k-points): 1.9 min on 16 vCPUs (Intel Xeon)."]}}